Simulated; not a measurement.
{"property": "binding of a point defect to a dislocation", "host": "Si", "host_structure": "diamond-cubic", "dislocation": "Frank partial of interstitial type", "burgers_vector": "1/3⟨111⟩, 3.14 Å long", "line": "⟨110⟩", "fault_plane": "{111}", "form": "5/7 ring, with every atom fourfold (rings as seen along the line)", "defect": "interstitial Mn", "series": ["Interstitials at the Frank partial of interstitial type in Si, by defect", "Interstitial Mn at the dislocations of Si, by dislocation", "Interstitial Mn at the Frank partial of interstitial type in diamond-cubic elements, by host"], "definition": "The defect's energy in the perfect crystal less that at its best place found at the core, each over the same cell without it, so that a positive value means attraction. The defect is defined by the atoms added and removed, and may take any shape. The main value has the Fermi level at the middle of each method's own gap, and on each side the charge that HSE06 makes stable there, among those found. The cores' own bands keep their filling.", "cell": "A periodic cell of 624 atoms, 15.4 Å long along the line, has two straight dislocations of opposite sign, joined by a ribbon of extrinsic stacking fault. Each lies 19 Å from the nearest other, and the cell was strained to cancel its mean stress, except along the line. One dislocation takes the defect.", "method": "Plane-wave PAW DFT in our DFT code, at 0 K, with no vibrations or spin–orbit coupling. Every run has a cutoff of 330 eV (the middle of its fade, and below the program's default for many elements) and Gaussian smearing of 0.01 eV. r²SCAN relaxed the structures, at its own lattice. The values in HSE06 and a dielectric-dependent r²SCAN hybrid (8.5% exact exchange, which is 1/ε∞ in r²SCAN) are single points on those. Each supercell's energy follows our DFT code's search for lower electronic states, magnetic ones included. The reference is a perfect supercell of 576 atoms with the same length along the line. Forces are under 0.02 eV/Å, at the k-point (¼, ¼, ¼). Charged cells have Kumagai and Oba's correction, with r²SCAN's static permittivity (a mean of 11.7), and the two cells are aligned by the potential at the atoms farthest from the cores. A charge counts only where our own test finds its carriers bound to the defect, and not spread through the cell or along a core. A carrier that only a hybrid's own relaxation would trap is missed.", "search": "At the core the learned potential PET-OMat made 96 relaxations, from unlike hollows and other places and from random leaps. At each charge of the main search another learned potential relaxed 76 starts. In 176 more in all, the interstitial had changed places with a near atom. DFT relaxed 28 structures: the lowest of those, and at other charges its own lowest, and some for their likeness to the crystal's best. The perfect crystal was searched likewise, with 3 in DFT. At the charge 0 at the core, HSE06 was also run on a structure of higher spin (8 Si at 2.45–3.03 Å, 1.8 Å from the core's middle), which in r²SCAN has 5 μB and lies 0.03 eV above the best. Each hybrid that ran at that charge takes the lower of the two, which in HSE06 and the dielectric-dependent r²SCAN hybrid is that structure.", "known_errors": "This kind of calculation missed its small check against measurements. In Si, r²SCAN binds neutral O 44% and neutral B 90% more strongly than measured, and neutral Au 53% more weakly, though measurements average over sites. A weaker check of sites, mostly against images of nitride alloys, passed with 9 of 10: in eight cases in GaN, AlN and diamond (four from one experiment) r²SCAN puts the solute on the observed side of the core, as its size alone would, and in GaN it picks the dislocation that gathers more Al, but not the one that gathers more Mg. Binding energies in other hosts, and the charge levels, are unchecked. In 15 repeats, a cell with 1.8 times the atoms changed r²SCAN's binding by 0.025 eV (3%) on average, and by up to 0.08 eV (20%) for a charged dopant in GaAs. In 5, a longer line changed it by 0.016 eV (1%) on average. In 29 random cases, two searches from different seeds, one twice as wide and neither with exchanges of atoms, gave main values within 0.05 eV in 25. For a vacancy and an interstitial in SiC they differed by 0.6 and 0.7 eV (19 and 66%). In 6 cases the energy at some charge differed by over 0.1 eV, so the other charges and the levels are less sure. On 67 bindings in 14 semiconductors, r²SCAN in VASP differed by 0.024 eV (2%) on average, and at most by 0.18 eV (43%), for Cu in InP. That leaves out five in which VASP ended in another spin state, and those in which it gave no value. In 58 tests of r²SCAN, PBEsol and RPBE on small cells, these settings gave forces within 0.5% of those at 600 eV with the default cores.", "doubts": ["Some of these results are doubtful; see the notes after them."], "charge": {"at_the_core": 0, "in_the_perfect_crystal": 1}, "binding_energy_eV": {"r²SCAN": 0.8, "HSE06": 0.85, "dielectric-dependent r²SCAN hybrid": 0.84}, "agreement": "All find attraction. They span 0.05 eV, or 6% of their mean size.", "by_charge": {"+3": {"r²SCAN at the core": "leaves holes in a band", "r²SCAN in the perfect crystal": "not calculated"}, "+2": {"r²SCAN at the core": "9 Si at 2.53–2.92 Å, 5.0 μB, but not stable while the clean core is neutral, so the core itself may hold these carriers", "r²SCAN in the perfect crystal": "10 Si at 2.46–2.77 Å, 5.0 μB"}, "+1": {"r²SCAN at the core": "7 Si at 2.37–2.93 Å, 4.0 μB", "r²SCAN in the perfect crystal": "10 Si at 2.42–2.80 Å, 4.0 μB", "binding_eV": {"r²SCAN": 0.68, "HSE06": 0.76}}, "0": {"r²SCAN at the core": "6 Si at 2.33–2.65 Å, 3.0 μB", "r²SCAN in the perfect crystal": "10 Si at 2.41–2.79 Å, 3.0 μB", "binding_eV": {"r²SCAN": 0.88, "HSE06": 1.26}}, "−1": {"r²SCAN at the core": "leaves electrons in a band", "r²SCAN in the perfect crystal": "not calculated"}}, "charge_levels": {"about": "Transitions between the charges that count, in eV above the perfect crystal's valence edge, so with no shallow, hydrogen-like ones. HSE06 has only the charges that r²SCAN makes stable, or nearly so, in or near its gap, at the core or in the crystal. The core's are given only within the window in which the clean core stays neutral, as judged by the clean array's bands and by opening a bond to trap two carriers.", "r²SCAN": {"crystal's_gap": 0.77, "in_the_perfect_crystal": {"+2/+1": 0.04, "+1/0": 0.47}, "window": [0.16, 0.42], "at_the_core": {"+1/0": 0.27}, "binding_eV_with_the_Fermi_level_at_the_window's_ends": [0.68, 0.83]}, "HSE06": {"crystal's_gap": 1.15, "in_the_perfect_crystal": {"+2/+1": 0.4, "+1/0": 0.99}, "window": [0.19, 0.8], "at_the_core": {"+1/0": 0.49}, "binding_eV_with_the_Fermi_level_at_the_window's_ends": [0.55, 1.07]}}, "by_place": {"about": "r²SCAN's binding at each unlike place that it relaxed, with the charge +1 there and in the perfect crystal. It leaves out 1 where the defect didn't hold that charge or the other dislocation changed, which may be lower.", "columns": ["x from the core's middle (Å)", "y", "the clean site's volume (% over the crystal's)", "nearest atoms", "binding (eV)"], "rows": [[-2.0, 1.1, 5.1, "7 Si at 2.37–2.93 Å", 0.68], [-0.6, 1.6, 0.0, "7 Si at 2.33–2.88 Å", 0.64], [-0.7, -2.3, 3.3, "7 Si at 2.40–2.69 Å", 0.52], [-1.6, -1.2, 2.5, "5 Si at 2.37–2.60 Å", 0.39], [0.2, -2.4, 2.0, "9 Si at 2.47–3.02 Å", 0.38], [-1.6, 2.6, 4.5, "7 Si at 2.38–2.71 Å", 0.37], [5.1, 0.0, -7.8, "10 Si at 2.38–2.78 Å", 0.19]]}, "structures_in_r²SCAN": {"about": "Of the main states. Atoms are given in Å from the guest, with z along the line, and at the core y normal to {111}. The crystal's nearest neighbours are 2.36 Å apart. An interstitial's clean site is the six nearest atoms of the clean cell. A Löwdin charge depends on its basis, and suits only a comparison of the two places.", "clean_core": {"period_ang": 3.85, "in_7.70_ang_of_line": {"rings_of_3_4_5_or_7_atoms": {"5": 4, "7": 6}, "atoms_without_their_four_usual_neighbours": {}}, "shortest_and_longest_bonds_ang": {"Si–Si": [2.26, 2.54]}, "least_and_greatest_bond_angle_deg": [86, 133]}, "at_the_core": {"ang_from_the_core's_middle": 2.1, "side": "away from the extra half-plane (stretched)", "clean_site's_Voronoi_volume_percent_over_the_crystal's": 3.0, "electron's_potential_energy_at_the_clean_site_over_the_far_atoms'_eV": -0.2, "nearest_atoms": "6 Si at 2.33–2.65 Å", "host_atoms_that_moved_over_0.3_bonds": 0, "Lowdin_charge_e": 0.74, "moment_added_to_the_cell_muB": 3.0, "guest's_Hirshfeld_moment_muB": 3.11, "atoms": ["Mn 0.00 0.00 0.00", "Si 0.13 -2.33 0.10", "Si -0.77 1.82 1.41", "Si -1.10 -0.91 -2.00", "Si -0.97 -1.30 1.85", "Si 2.06 -1.13 1.02", "Si 2.48 0.14 -0.93", "Si -0.86 1.66 -2.35", "Si -2.05 2.49 -0.46", "Si 2.43 2.48 -0.63", "Si 1.25 3.10 1.31", "Si 2.06 -1.16 -2.93", "Si 2.65 0.15 2.95", "Si -3.27 -1.79 1.66", "Si 1.21 2.98 -2.53"]}, "in_the_perfect_crystal": {"nearest_atoms": "10 Si at 2.42–2.80 Å", "host_atoms_that_moved_over_0.3_bonds": 0, "Lowdin_charge_e": 0.8, "moment_added_to_the_cell_muB": 4.0, "guest's_Hirshfeld_moment_muB": 3.27, "charge_correction_eV": 0.07, "atoms": ["Mn 0.00 0.00 0.00", "Si -1.14 0.81 1.98", "Si 2.30 0.85 0.06", "Si -1.20 0.85 -1.96", "Si -0.03 -2.45 0.06", "Si 1.10 1.57 -1.90", "Si -1.12 -1.56 -1.90", "Si 2.20 -1.56 0.02", "Si -2.28 1.61 0.01", "Si -1.15 -1.61 1.98", "Si 1.13 1.62 1.98"]}}, "notes_on_the_results": {"doubts": ["The main value in HSE06 and the dielectric-dependent r²SCAN hybrid is for another structure at the core, which was relaxed with 5 μB, while r²SCAN's has 3."]}, "run_times": ["r²SCAN relaxation of the host alone in the dipole's cell, with a search for lower electronic states, in our DFT code (624 atoms): 403 s on 32 vCPUs (AMD EPYC).", "a search of a defect's sites and shapes, with the learned potential PET-OMat, 2 runs (576 to 624 atoms): 254 to 434 s each on 16 vCPUs (AMD EPYC).", "r²SCAN relaxation of the defect in the dipole's cell, with a search for lower electronic states, in our DFT code, 28 runs (625 atoms): 52 to 118 s each on one H100.", "relaxations with a learned potential, and not DFT, 16 runs (577 to 625 atoms): 2 to 20 s each on one shared H100.", "HSE06 single point of the defect in the dipole's cell, with a search for lower electronic states, in our DFT code, 5 runs (625 atoms): 77 to 309 s each on one H100.", "HSE06 single point of the host alone in the dipole's cell, with a search for lower electronic states, in our DFT code (624 atoms): 51 s on one H200.", "r²SCAN relaxation of carriers that the clean core traps, in the dipole's cell, with a search for lower electronic states, in our DFT code, 2 runs (624 atoms): 420 to 443 s each on 32 vCPUs (AMD EPYC).", "dielectric-dependent r²SCAN hybrid single point of the defect in the dipole's cell, with a search for lower electronic states, in our DFT code, 3 runs (625 atoms): 88 to 281 s each on one H100.", "dielectric-dependent r²SCAN hybrid single point of the host alone in the dipole's cell, with a search for lower electronic states, in our DFT code (624 atoms): 70 s on one H100.", "r²SCAN relaxation of the host alone in the perfect supercell, with a search for lower electronic states, in our DFT code (576 atoms): 321 s on 32 vCPUs (AMD EPYC).", "r²SCAN relaxation of the defect in the perfect supercell, with a search for lower electronic states, in our DFT code, 3 runs (577 atoms): 62 to 88 s each on one H100.", "HSE06 single point of the defect in the perfect supercell, with a search for lower electronic states, in our DFT code, 3 runs (577 atoms): 109 to 191 s each on one H100.", "HSE06 single point of the host alone in the perfect supercell, with a search for lower electronic states, in our DFT code (576 atoms): 47 s on one H100.", "dielectric-dependent r²SCAN hybrid single point of the defect in the perfect supercell, with a search for lower electronic states, in our DFT code (577 atoms): 173 s on one H100.", "dielectric-dependent r²SCAN hybrid single point of the host alone in the perfect supercell, with a search for lower electronic states, in our DFT code (576 atoms): 56 s on one H200.", "r²SCAN relaxation of the host after the guest has left, in the dipole's cell, with a search for lower electronic states, in our DFT code, 2 runs (624 atoms): 28 to 36 s each on one H100."]}